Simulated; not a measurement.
{"formula": "AgCuCdSnSe4", "space_group": "I-4", "property": "point defect", "of": {"defect": "Sb on Sn's site"}, "method": {"name": "HSE06 supercell at one k-point, with the atoms held where r²SCAN+rVV10 left them after a search in PBEsol, and corrected for its size", "program": "VASP 6.6.1, with our DFT code for the band gap and the permittivities, our DFT code for the step to the valence-band top, and pydefect 0.10.1 for the correction", "known_error": "Twenty donors' levels were 0.13 eV from measured ones on average, but the eight deeper than 0.1 eV were 0.3 off and the worst 1.2; those tests had no host whose gap r²SCAN closes. Any check of this hybrid's levels against measurement, here or in the notes, used r²SCAN's step from the supercell's highest filled level to the valence-band top. None was repeated with the hybrid's own step, which is used here. That step is calculated in our DFT code, and is taken to be the same in VASP."}, "notes": ["Charges from +1 to −1 were calculated, in a supercell of 48 atoms whose images lie 11.0 Å apart. There, at one mean-value k-point, away from Γ, VASP relaxed nine defect structures with PBEsol, and then, with r²SCAN+rVV10, the best at each charge that the defect held. A relaxation stops, often at its first step in the second functional, once it is predicted to gain under 4 meV more in the first or 8 meV in the second, and that gain is counted. One that runs out of steps may have up to 50 meV left. The size correction (after Kumagai and Oba) uses a static permittivity of 12.7 to 14.7 by axis, from our DFT code's perturbation theory with r²SCAN. That functional gives this crystal next to no gap, so the permittivity is a rough one, from a coarse k-mesh that avoids the points of high symmetry.", "Only the nearest neighbours are listed, so longer bonds may be left out.", "The values leave out spin–orbit coupling.", "The remaining notes are on the crystal's structure and ground state.", "r²SCAN+rVV10 puts Cu's and Ag's filled d levels too high, so such a compound's gap is typically 0.6 to 1.1 eV too narrow, and can close."], "caution": "Some of these results are doubtful; see the notes after them.", "values": {"host_band_gap_eV": 0.61, "stable_charges": [1, 0], "transition_levels": [{"charges": "+1/0", "above_valence_band_eV": 0.5, "below_conduction_band_eV": 0.11}]}, "structure": {"cell": {"a": 5.824, "c": 12.162}, "sites": [["Ag", "2a", 0, 0, 0], ["Cu", "2c", 0, 0.5, 0.25], ["Cd", "2b", 0, 0, 0.5], ["Sn", "2d", 0, 0.5, 0.75], ["Se", "8g", 0.2362, 0.2599, 0.1341]], "relaxed_in": "r²SCAN+rVV10", "starting_structure": "a calculated one from the Open Quantum Materials Database"}, "ground_state": {"method": "r²SCAN+rVV10", "program": "our DFT code", "energy_above_hull_meV_per_atom": 24, "magnetic_order": "none"}, "notes_on_the_results": {"notes": ["VASP then ran HSE06 on three of the defect's structures and on the perfect cell, with the atoms held. Those are the states that were stable in r²SCAN or might become so, and the hybrid hasn't tested any other charge. The valence-band top is the perfect cell's highest level, moved by HSE06's own step from its k-point to the true top, and the gap of 0.6 eV is HSE06's by our DFT code. The step from the perfect cell's highest filled level to the valence-band top is 0.29 eV, by two HSE06 runs in our DFT code on r²SCAN+rVV10's structures: the perfect supercell at its one k-point, and the crystal's own cell on a k-mesh. Having only one k-point shifts that level, usually downwards through the exact exchange, and counting the step from it cancels that error.", "As the Fermi level rises through the gap, the defect's charge goes from +1 to 0. (+1/0) lies 0.50 eV above the valence-band top and 0.11 eV below the conduction-band bottom. No negative state was found to be stable in the gap (though the crossing (0/−1) lies only 0.29 eV inside the conduction band).", "Counting from the valence-band top, the study from r²SCAN+rVV10's energies, in the same gap, has (+1/0) at 0.45 eV.", "At a charge of +1, it has 4 Se at 2.58 Å, where Sn had 4 Se at 2.58 Å. At a charge of 0, with one unpaired electron and 75% of the atoms' spin on four Se and one Sb, it has 4 Se at 2.66 Å, where Sn had 4 Se at 2.58 Å.", "Not every starting structure settled in the search for a distortion that traps an electron at a charge of +1, so a lower state at a charge of 0 may have been missed."]}, "run_times": {"this_property": ["Our DFT code, r²SCAN single point, 2 runs (8 atoms): 13 s (4×4×4 k-mesh) and 39 s (432 k-points) on 4 vCPUs (AMD EPYC).", "Our DFT code, r²SCAN single point with band energies, 2 runs (8 atoms, 245 k-points): 19 s (bands at 150 k-points) and 34 s (bands at 542 k-points) on 16 vCPUs (AMD EPYC).", "Our DFT code, r²SCAN single point with band energies, 2 runs (8 atoms): 13 s (5×5×5 k-mesh, bands at 4 k-points) and 25 s (245 k-points, bands at 3 k-points) on 4 vCPUs (AMD EPYC).", "Our DFT code, HSE06 single point, 2 runs (8 atoms, 75 k-points): 51 to 62 s each on 16 vCPUs (AMD EPYC).", "Our DFT code, HSE06 single point with band energies (8 atoms, 75 k-points, bands at 3 k-points): 1.8 min on 16 vCPUs (AMD EPYC).", "Our DFT code, r²SCAN DFPT permittivity and Born charges with their ground state (8 atoms, 4×4×4 k-mesh): 3.4 min on 16 vCPUs (AMD EPYC).", "Our DFT code, r²SCAN DFPT Γ-point phonons with their ground state (8 atoms, 4×4×4 k-mesh): 12 min on 16 vCPUs (AMD EPYC).", "pydefect, finite-size charge corrections, 13 runs: 2 to 3 s each on 4 vCPUs, summing to 30 s.", "Our DFT code, HSE06 single point of the perfect supercell for the step to the valence-band top (48 atoms, 1 k-point): 18 s on 16 vCPUs (Intel Xeon).", "Our DFT code, HSE06 single point with band edges for the step to the valence-band top (8 atoms, 100 k-points): 22 s on 16 vCPUs (Intel Xeon).", "Its runs, timed or not, include those on the perfect crystal, and the semilocal search for the defect's structures."]}}